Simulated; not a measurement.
{"formula": "K2FeF5", "space_group": "C2/m", "property": "shifts of the vibrations at Γ with pressure", "method": {"name": "harmonic modes at Γ, from force constants by displacements in r²SCAN+U, in cells with 2% less and more volume, with the shape and atoms relaxed, in the same magnetic order", "program": "The DFT code, with our own scripts for the modes and their slopes", "known_error": "We haven't tested a magnet's slopes against measurement, but in 14 insulators without moments, half of 62 measured slopes, all under 10 cm⁻¹ per GPa, were met within 0.4."}, "notes": ["A Grüneisen parameter is −d ln ν/d ln V, and a slope is that times the frequency over the bulk modulus, both at zero pressure and 0 K.", "In our tests, two codes' Grüneisen parameters differed by up to 0.15 for lines above 170 cm⁻¹, and mostly by up to 0.4 for those from 90 to 150, and none under 90 was compared. For a line near 90 cm⁻¹ that pressure softens fast, they were −5.9 and −4.4.", "Polar modes are taken at their transverse frequencies.", "The cell's angles change too, so the axes' changes needn't add up to the volume's.", "The remaining notes are on the crystal's structure and ground state.", "In our tests on five chlorides and bromides, the gap in r²SCAN with a U was up to 1.5 eV too narrow. We have tested no fluoride, whose gap may be several eV too narrow.", "r²SCAN+U can choose the wrong magnetic order, or give one to a crystal that really has none."], "values": {"highest_mode_slope_cm-1_per_GPa": 8.1, "highest_mode_gruneisen_parameter": 0.57, "least_gruneisen_parameter_of_modes_from_50_cm-1": -0.9, "modes": [{"frequency_cm-1": 60, "symmetry": "Au", "allowed_in": "infrared", "gruneisen_parameter": 4.5, "slope_cm-1_per_GPa": 7.0, "kinetic_energy_and_motion": "F 90%"}, {"frequency_cm-1": 69, "symmetry": "Ag", "allowed_in": "Raman", "gruneisen_parameter": -0.9, "slope_cm-1_per_GPa": -1.6, "kinetic_energy_and_motion": "F 47%, K 35%, Fe 18%"}, {"frequency_cm-1": 83, "symmetry": "Au", "allowed_in": "infrared", "gruneisen_parameter": 3.3, "slope_cm-1_per_GPa": 7.0, "kinetic_energy_and_motion": "F 93%"}, {"frequency_cm-1": 89, "symmetry": "Bu", "allowed_in": "infrared", "gruneisen_parameter": 2.5, "slope_cm-1_per_GPa": 5.6, "kinetic_energy_and_motion": "F 52%, K 48%"}, {"frequency_cm-1": 93, "symmetry": "Bg", "allowed_in": "Raman", "gruneisen_parameter": 2.9, "slope_cm-1_per_GPa": 6.8, "kinetic_energy_and_motion": "K 83%"}, {"frequency_cm-1": 110, "symmetry": "Bu", "allowed_in": "infrared", "gruneisen_parameter": 3.8, "slope_cm-1_per_GPa": 10.7, "kinetic_energy_and_motion": "K 58%, F 39%"}, {"frequency_cm-1": 112, "symmetry": "Ag", "allowed_in": "Raman", "gruneisen_parameter": 3.4, "slope_cm-1_per_GPa": 9.7, "kinetic_energy_and_motion": "K 92%"}, {"frequency_cm-1": 118, "symmetry": "Bg", "allowed_in": "Raman", "gruneisen_parameter": 2.2, "slope_cm-1_per_GPa": 6.6, "kinetic_energy_and_motion": "K 57%, F 43%"}, {"frequency_cm-1": 121, "symmetry": "Bu", "allowed_in": "infrared", "gruneisen_parameter": 3.5, "slope_cm-1_per_GPa": 11.0, "kinetic_energy_and_motion": "K 59%, F 29%"}, {"frequency_cm-1": 124, "symmetry": "Ag", "allowed_in": "Raman", "gruneisen_parameter": 2.0, "slope_cm-1_per_GPa": 6.4, "kinetic_energy_and_motion": "K 83%"}, {"frequency_cm-1": 128, "symmetry": "Au", "allowed_in": "infrared", "gruneisen_parameter": 2.2, "slope_cm-1_per_GPa": 7.2, "kinetic_energy_and_motion": "K 63%, F 34%"}, {"frequency_cm-1": 132, "symmetry": "Au", "allowed_in": "infrared", "gruneisen_parameter": 2.0, "slope_cm-1_per_GPa": 6.7, "kinetic_energy_and_motion": "K 78%, F 21%"}, {"frequency_cm-1": 134, "symmetry": "Bg", "allowed_in": "Raman", "gruneisen_parameter": 1.4, "slope_cm-1_per_GPa": 4.9, "kinetic_energy_and_motion": "F 59%, K 37%"}, {"frequency_cm-1": 148, "symmetry": "Bu", "allowed_in": "infrared", "gruneisen_parameter": 2.2, "slope_cm-1_per_GPa": 8.4, "kinetic_energy_and_motion": "K 76%, F 22%"}, {"frequency_cm-1": 149, "symmetry": "Bg", "allowed_in": "Raman", "gruneisen_parameter": 1.6, "slope_cm-1_per_GPa": 5.9, "kinetic_energy_and_motion": "F 77%"}, {"frequency_cm-1": 150, "symmetry": "Ag", "allowed_in": "Raman", "gruneisen_parameter": 2.4, "slope_cm-1_per_GPa": 9.0, "kinetic_energy_and_motion": "K 58%, F 38%"}, {"frequency_cm-1": 156, "symmetry": "Bg", "allowed_in": "Raman", "gruneisen_parameter": 0.9, "slope_cm-1_per_GPa": 3.6, "kinetic_energy_and_motion": "F 90%"}, {"frequency_cm-1": 157, "symmetry": "Ag", "allowed_in": "Raman", "gruneisen_parameter": 2.3, "slope_cm-1_per_GPa": 9.4, "kinetic_energy_and_motion": "K 64%, F 33%"}, {"frequency_cm-1": 160, "symmetry": "Bu", "allowed_in": "infrared", "gruneisen_parameter": 2.6, "slope_cm-1_per_GPa": 10.5, "kinetic_energy_and_motion": "K 65%, F 27%"}, {"frequency_cm-1": 170, "symmetry": "Bu", "allowed_in": "infrared", "gruneisen_parameter": 1.18, "slope_cm-1_per_GPa": 5.1, "kinetic_energy_and_motion": "F 85%"}, {"frequency_cm-1": 174, "symmetry": "Au", "allowed_in": "infrared", "gruneisen_parameter": 1.08, "slope_cm-1_per_GPa": 4.8, "kinetic_energy_and_motion": "F 92%"}, {"frequency_cm-1": 176, "symmetry": "Ag", "allowed_in": "Raman", "gruneisen_parameter": 1.39, "slope_cm-1_per_GPa": 6.2, "kinetic_energy_and_motion": "K 48%, F 39%"}, {"frequency_cm-1": 188, "symmetry": "Au", "allowed_in": "infrared", "gruneisen_parameter": 1.01, "slope_cm-1_per_GPa": 4.8, "kinetic_energy_and_motion": "F 96%"}, {"frequency_cm-1": 207, "symmetry": "Ag", "allowed_in": "Raman", "gruneisen_parameter": 1.17, "slope_cm-1_per_GPa": 6.2, "kinetic_energy_and_motion": "F 64%, Fe 27%"}, {"frequency_cm-1": 213, "symmetry": "Bg", "allowed_in": "Raman", "gruneisen_parameter": 0.56, "slope_cm-1_per_GPa": 3.0, "kinetic_energy_and_motion": "F 99%"}, {"frequency_cm-1": 217, "symmetry": "Ag", "allowed_in": "Raman", "gruneisen_parameter": 0.96, "slope_cm-1_per_GPa": 5.3, "kinetic_energy_and_motion": "F 83%"}, {"frequency_cm-1": 229, "symmetry": "Bu", "allowed_in": "infrared", "gruneisen_parameter": 0.16, "slope_cm-1_per_GPa": 0.9, "kinetic_energy_and_motion": "F 83%"}, {"frequency_cm-1": 232, "symmetry": "Au", "allowed_in": "infrared", "gruneisen_parameter": 0.56, "slope_cm-1_per_GPa": 3.3, "kinetic_energy_and_motion": "F 60%, Fe 38%"}, {"frequency_cm-1": 249, "symmetry": "Bu", "allowed_in": "infrared", "gruneisen_parameter": 0.42, "slope_cm-1_per_GPa": 2.7, "kinetic_energy_and_motion": "F 62%, Fe 32%"}, {"frequency_cm-1": 273, "symmetry": "Ag", "allowed_in": "Raman", "gruneisen_parameter": 0.46, "slope_cm-1_per_GPa": 3.2, "kinetic_energy_and_motion": "F 87%"}, {"frequency_cm-1": 273, "symmetry": "Bg", "allowed_in": "Raman", "gruneisen_parameter": 0.33, "slope_cm-1_per_GPa": 2.3, "kinetic_energy_and_motion": "F 57%, Fe 41%"}, {"frequency_cm-1": 277, "symmetry": "Au", "allowed_in": "infrared", "gruneisen_parameter": 0.49, "slope_cm-1_per_GPa": 3.5, "kinetic_energy_and_motion": "F 100%"}, {"frequency_cm-1": 279, "symmetry": "Bu", "allowed_in": "infrared", "gruneisen_parameter": 0.59, "slope_cm-1_per_GPa": 4.2, "kinetic_energy_and_motion": "F 97%"}, {"frequency_cm-1": 299, "symmetry": "Ag", "allowed_in": "Raman", "gruneisen_parameter": 0.47, "slope_cm-1_per_GPa": 3.5, "kinetic_energy_and_motion": "F 66%, Fe 31%"}, {"frequency_cm-1": 304, "symmetry": "Bu", "allowed_in": "infrared", "gruneisen_parameter": 0.46, "slope_cm-1_per_GPa": 3.5, "kinetic_energy_and_motion": "F 81%, Fe 17%"}, {"frequency_cm-1": 377, "symmetry": "Bu", "allowed_in": "infrared", "gruneisen_parameter": 0.78, "slope_cm-1_per_GPa": 7.5, "kinetic_energy_and_motion": "F 100%; stretches Fe–F"}, {"frequency_cm-1": 402, "symmetry": "Au", "allowed_in": "infrared", "gruneisen_parameter": 0.93, "slope_cm-1_per_GPa": 9.5, "kinetic_energy_and_motion": "F 99%; stretches Fe–F"}, {"frequency_cm-1": 435, "symmetry": "Ag", "allowed_in": "Raman", "gruneisen_parameter": 0.52, "slope_cm-1_per_GPa": 5.8, "kinetic_energy_and_motion": "F 84%, Fe 15%; stretches Fe–F"}, {"frequency_cm-1": 475, "symmetry": "Bu", "allowed_in": "infrared", "gruneisen_parameter": 0.51, "slope_cm-1_per_GPa": 6.1, "kinetic_energy_and_motion": "F 67%, Fe 32%; stretches Fe–F"}, {"frequency_cm-1": 479, "symmetry": "Bg", "allowed_in": "Raman", "gruneisen_parameter": 0.75, "slope_cm-1_per_GPa": 9.1, "kinetic_energy_and_motion": "F 65%, Fe 35%; stretches Fe–F"}, {"frequency_cm-1": 481, "symmetry": "Au", "allowed_in": "infrared", "gruneisen_parameter": 0.87, "slope_cm-1_per_GPa": 10.6, "kinetic_energy_and_motion": "F 73%, Fe 27%; stretches Fe–F"}, {"frequency_cm-1": 484, "symmetry": "Ag", "allowed_in": "Raman", "gruneisen_parameter": 0.44, "slope_cm-1_per_GPa": 5.4, "kinetic_energy_and_motion": "F 66%, Fe 34%; stretches Fe–F"}, {"frequency_cm-1": 495, "symmetry": "Bu", "allowed_in": "infrared", "gruneisen_parameter": 0.76, "slope_cm-1_per_GPa": 9.6, "kinetic_energy_and_motion": "F 73%, Fe 27%; stretches Fe–F"}, {"frequency_cm-1": 545, "symmetry": "Ag", "allowed_in": "Raman", "gruneisen_parameter": 0.57, "slope_cm-1_per_GPa": 7.9, "kinetic_energy_and_motion": "F 82%, Fe 18%; stretches Fe–F"}, {"frequency_cm-1": 555, "symmetry": "Bu", "allowed_in": "infrared", "gruneisen_parameter": 0.57, "slope_cm-1_per_GPa": 8.1, "kinetic_energy_and_motion": "F 100%; stretches Fe–F"}], "bulk_modulus_GPa": 39, "percent_change_of_axes_for_1_percent_of_volume": {"a": 0.27, "b": 0.26, "c": 0.41}}, "structure": {"cell": {"a": 13.051, "b": 5.716, "c": 7.259, "beta": 118.4}, "sites": [["K", "4i", 0.0276, 0, 0.7542], ["K", "4i", 0.3329, 0, 0.7282], ["Fe", "4i", 0.313, 0, 0.2224], ["F", "4e", 0.25, 0.25, 0], ["F", "4i", 0.1576, 0, 0.1937], ["F", "4i", 0.4438, 0, 0.1708], ["F", "8j", 0.1357, 0.2579, 0.5748]], "relaxed_in": "r²SCAN+U (U = 2.5 eV on Fe)", "starting_structure": "a measured one from the Crystallography Open Database"}, "ground_state": {"method": "r²SCAN+U", "program": "dft", "energy_above_hull_meV_per_atom": 0, "magnetic_order": "antiferromagnetic"}, "notes_on_the_results": {"notes": ["A separate calculation of its harmonic spectrum, by frozen waves, found no imaginary mode at its own wavevectors."]}, "run_times": {"this_property": ["r²SCAN+U relaxation in a fixed cell, 7 runs (16 atoms, 200 k-points, spin-polarised): from 35 s (1 step) to 67 s (5 steps) on 16 vCPUs (AMD EPYC), summing to 5.9 min.", "r²SCAN+U finite-difference Γ-point phonons with their ground state, 3 runs (16 atoms, 48 k-points, spin-polarised): 6.0 to 9.0 min each on 16 vCPUs (Intel Xeon), summing to 22 min.", "Together these used 7.6 vCPU-hours."]}}